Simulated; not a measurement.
{"formula": "CoNi5", "space_group": "C2/m", "property": "magnetocrystalline anisotropy and orbital moments", "method": {"name": "r²SCAN with spin–orbit coupling, in the projected form, by second variation, summed by tetrahedra, without the spins' canting", "program": "dft", "known_error": "On 20 ferromagnetic metals in our tests, given their measured structures and orders, it had the measured easy direction for 16 and the anisotropy constant within a factor of two for 10, but another order can reverse its sign. r²SCAN has no unique form for spins that can tilt. On 60 random magnets with small cells, in the DFT code but with smearing, older PAW data and coarser k-meshes, the spin–orbit part in its multicollinear form, which we trust less, differed from the projected form's by a median of 21%, and had the other sign for 6."}, "notes": ["The anisotropy field is 2K/M, the magnetic hardness is √(K/μ₀M²), and the bound on the energy product is for a coercivity as large as that field.", "The anisotropy is for 0 K, and includes the dipolar energy. We haven't tested the orbital moments against measurements.", "An element's sites are numbered as they come in the structure.", "The remaining notes are on the crystal's structure and ground state.", "r²SCAN puts the magnetic metals Cr, Fe and Co too low in energy beside many of their compounds, so one that has been made can seem unstable, most of all where that element is among its competing phases.", "r²SCAN can give a metal moments that are too large, or that the real one lacks, and can choose the wrong order."], "values": {"anisotropy_constant_MJ_per_m3": 1.03, "anisotropy_energy_meV_per_magnetic_atom": 0.068, "easy_axis": "[1 0 0.53]", "hard_axis": "b", "direction_is_clear_of_the_k_point_error": true, "anisotropy_field_T": 2.6, "magnetic_hardness_parameter": 1.14, "bound_on_the_energy_product_kJ_per_m3": 197, "spin_magnetisation_T": 1.0, "orbital_moments_μB": {"spins along [1 0 0.53]": {"Co": 0.093, "Ni1": 0.051, "Ni2": 0.052, "Ni3": 0.051}, "spins along [−0.01 0 1]": {"Co": 0.079, "Ni1": 0.05, "Ni2": 0.047, "Ni3": 0.047}}}, "structure": {"cell": {"a": 10.784, "b": 2.454, "c": 4.908, "beta": 103.1}, "sites": [["Co", "2a", 0, 0, 0], ["Ni", "2c", 0, 0, 0.5], ["Ni", "4i", 0.3332, 0, 0.1663], ["Ni", "4i", 0.3346, 0, 0.6666]], "relaxed_in": "r²SCAN", "starting_structure": "a calculated one from the Alexandria database"}, "ground_state": {"method": "r²SCAN", "program": "dft", "energy_above_hull_meV_per_atom": 9, "magnetic_order": "ferromagnetic"}, "notes_on_the_results": {"notes": ["Spin–orbit coupling is added to the collinear state by second variation. In r²SCAN the spin moments within atomic spheres are Co 1.98, Ni1 0.81, Ni2 0.78, Ni3 0.76 μB. The magnetic atoms are taken to be those of Co, Ni1, Ni2 and Ni3.", "The easiest direction is [1 0 0.53]. Spins along [−0.01 0 1] cost 0.068 meV per magnetic atom more, and along b, the hardest, 0.077. The barrier between the first two is K = 1.03 MJ/m³, to within about 0.04 from the k-points and how they are summed.", "In meV per magnetic atom, the energy along [−0.01 0 1] less that along [1 0 0.53] is made of +0.063 from spin–orbit coupling in second variation with smearing, +0.005 from removing the smearing and +0.000 from the dipolar fields between the atoms (without a sample's shape). Half the change in each element's spin–orbit energy is Co +0.034, Ni +0.028. That splits what two elements cause together equally between them, and would add up to the first part if second order were exact.", "Orbital moments are means over a site's atoms, projected on orthogonalised (Löwdin) atomic orbitals, in second variation, and positive where parallel to the atom's spin.", "The dipolar part is summed over the spin density of the run without spin–orbit coupling. It leaves out each atom's field on itself, taking an atom to be all the points that lie nearest to it.", "In its projected form, r²SCAN sees the spin density only along the direction that is being tested, so a tilt of the spins away from that direction has no exchange field. Symmetry lets the spins cant when they lie along some of these directions. The projected form leaves out the energy of that canting, which can exceed the whole anisotropy, and reverse its sign.", "The finest k-mesh has 6,000 points. The directions' energies are summed on it by tetrahedra, which have no smearing but converge more slowly with the k-mesh. The density, the spin and orbital moments and the elements' shares have a Gaussian smearing of 0.1 eV. The PAW data and the cutoff, of 561 eV, are the defaults of the DFT code."]}, "run_times": {"this_property": ["r²SCAN single point (6 atoms, 750 k-points, spin-polarised): 15 s on 8 vCPUs (Intel Xeon).", "NumPy and SciPy, dipolar sum over the spin density: 1 s on 8 vCPUs (Intel Xeon).", "r²SCAN single point with force-theorem magnetic anisotropy, continued from the converged state (6 atoms, 750 k-points, 6,000-point k-mesh for the non-self-consistent bands, spin-polarised): 2.8 min on 8 vCPUs (Intel Xeon).", "Together these used 24 vCPU-minutes."]}}